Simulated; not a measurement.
{"formula": "Y4SiPTe2", "space_group": "P2/m", "property": "Bader charges", "method": {"name": "r²SCAN+rVV10, with Bader's analysis of the density", "program": "our DFT code", "known_error": "In our tests on over 100 crystals, our DFT code's and VASP's mean charges of an element differed by 0.01 e in the median, and by about 0.3 e at most, in perchlorates, where our DFT code's match a calculation with all the electrons."}, "notes": ["A Bader charge is not an oxidation state: in a salt it's usually smaller, and in an alloy it also counts how the atoms share the space.", "Our own script averages the atoms' charges, and gives any maximum of the density on a bond between two like atoms of a non-metal or metalloid to those atoms.", "Electrons between the atoms, as in an electride, count as an atom's unless the density has a maximum there.", "The values leave out spin–orbit coupling."], "structure": {"cell": {"a": 7.217, "b": 4.167, "c": 7.437, "beta": 108.97}, "sites": [["Y", "2m", 0.2612, 0, 0.7856], ["Y", "2n", 0.2397, 0.5, 0.2172], ["Si", "1a", 0, 0, 0], ["P", "1e", 0.5, 0.5, 0], ["Te", "1f", 0, 0.5, 0.5], ["Te", "1g", 0.5, 0, 0.5]], "relaxed_in": "r²SCAN+rVV10", "starting_structure": "a calculated one from the Alexandria database"}, "values": {"mean_charges_e": {"Y": 1.74, "Si": -2.16, "P": -2.01, "Te": -1.4}, "mean_basin_volumes_Å3": {"Y": 16.2, "Si": 34.6, "P": 32.4, "Te": 39.8}}, "ground_state": {"method": "r²SCAN+rVV10", "program": "our DFT code", "energy_above_hull_meV_per_atom": 1, "magnetic_order": "none"}, "run_times": {"this_property": ["Our DFT code, r²SCAN+rVV10 single point with Bader charges (8 atoms, 420 k-points): 12 s on 16 vCPUs (AMD EPYC)."]}}